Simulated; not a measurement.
{"formula": "Pd2Si", "space_group": "P-62m", "property": "relaxed structure and ground state", "method": {"name": "LAK", "program": "VASP 6.6.1", "in_general": "The crystal is relaxed with density functional theory in VASP, a plane-wave PAW code, using LAK, a meta-GGA functional, with spin. DFT starts from a learned potential's guess (PET-MAD or PET-OMat) where that lies near the starting structure, and from the starting structure too where the guess goes far. A few collinear magnetic orders are tried wherever a moment survives, and the relaxation keeps the starting symmetry unless such an order lowers it. All this is at 0 K, for perfectly ordered crystals, without zero-point energy, spin–orbit coupling, a Hubbard U or long-range dispersion forces. VASP gives the energies, forces and stresses, and our own optimiser moves the atoms and the cell, with the stress corrected for the finite cutoff."}, "structure": {"cell": {"a": 6.559, "c": 3.569}, "sites": [["Pd", "3f", 0.3953, 0, 0], ["Pd", "3g", 0.7366, 0, 0.5], ["Si", "1a", 0, 0, 0], ["Si", "2d", "1/3", "2/3", 0.5]], "relaxed_in": "LAK", "starting_structure": "a measured one from the Crystallography Open Database", "before_relaxation": {"space_group": "P-62m", "cell": {"a": 6.496, "c": 3.433}, "sites": [["Pd", "3f", 0.3938, 0, 0], ["Pd", "3g", 0.7364, 0, 0.5], ["Si", "1a", 0, 0, 0], ["Si", "2d", "1/3", "2/3", 0.5]]}}, "values": {"volume_Å3_per_atom": 14.77, "density_g_per_cm3": 9.03, "formation_energy_eV_per_atom": -0.542, "band_gap_eV": 0.0, "magnetic_order": "none"}, "measured": ["Measured at an unlisted temperature: a = 6.496 Å and c = 3.433 Å (Acta Chemica Scandinavica 20, 2381, 1966; COD 9017376). The relaxed volume is 6.0% larger. In the measured cell, the relaxed fractional coordinates put every atom within 0.01 Å of its measured place."], "notes_on_the_results": {"notes": ["Relaxed Pd₂Si: space group P-62m, 9 atoms in the primitive cell, 14.77 Å³ per atom, 9.03 g/cm³", "Neighbours: Pd1 has 5 Si (1 at 2.59 and 4 at 2.69 Å) and 6 Pd (2 at 2.86 and 4 at 2.90 Å). Pd2 has 4 Si (2 at 2.45 and 2 at 2.48 Å) and 8 Pd (2 at 2.86, 4 at 2.90 and 2 at 2.99 Å) [distorted cuboctahedron]. Si1 has 9 Pd (6 at 2.48 and 3 at 2.59 Å) [tricapped trigonal prism]. Si2 has 9 Pd (3 at 2.45 and 6 at 2.69 Å). The shortest Si–Si distance is 3.57 Å.", "Formation energy: −0.542 eV per atom, from fcc Pd (space group Fm-3m, ferromagnetic in LAK, unlike the real metal) and Si (space group Fd-3m).", "Magnetism: no moments. No lower state came from starting with parallel spins.", "Band gap (LAK): none, so it is a metal. Its electrons could fill whole bands, but these overlap the next by at least 1.75 eV. The density of states at the Fermi level, averaged over about 0.1 eV, is 0.21 per eV per atom."]}, "run_times": {"this_calculation": ["VASP, LAK single point, 4 runs (9 atoms): from 84 s (225 k-points, light settings) to 3.0 min (396 k-points) on 4 vCPUs (Intel Xeon), summing to 8.9 min.", "The learned potential PET-OMat, finite-difference Hessian to precondition DFT's relaxation, 2 runs (9 atoms): 11 to 12 s each on 4 vCPUs (AMD EPYC).", "VASP, LAK relaxation, 2 runs (9 atoms, 4 steps): 2.9 min (225 k-points) and 5.1 min (396 k-points) on 16 vCPUs.", "VASP, LAK single point with band energies (9 atoms, 396 k-points, bands at 98 k-points): 2.6 min on 16 vCPUs (Intel Xeon).", "Together these used 3.5 vCPU-hours."]}}